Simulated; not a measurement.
{"formula": "C15H16F3NO4", "space_group": "P-1", "property": "refractive index and optical absorption", "method": {"name": "r²SCAN+rVV10 by independent particles, moved to HSE06's gap, without excitons, local fields, phonons or spin–orbit coupling", "program": "dft", "known_error": "In our tests on three crystals of molecules or rare-gas atoms the refractive index was 6 to 9% too high, partly because their relaxed cells are denser than the measured ones."}, "notes": ["Local fields, which are strong in a molecule or a molecular ion, would lower the index most along its bonds, and can halve the birefringence, though they hardly changed a carbonate's.", "The onsets rest on HSE06's gap, which is too narrow in such crystals, and leave out excitons, which lower a real edge and so take back much of that error, or reverse it. In our two tests, that gap lay 0.3 and 0.4 eV above the measured edge of absorption.", "Coordinates of k are in the reciprocal axes of the conventional cell.", "The remaining notes are on the crystal's structure and ground state.", "In a crystal of molecules, the gap in r²SCAN+rVV10 was typically 35 to 45% narrower than by G₀W₀ in our tests."], "structure": {"cell": {"a": 7.454, "b": 10.017, "c": 10.353, "alpha": 94.14, "beta": 109.81, "gamma": 98.08}, "sites": [["C", "2i", 0.0664, 0.1724, 0.0616], ["C", "2i", 0.1181, 0.3248, 0.0756], ["C", "2i", 0.1081, 0.8711, 0.4448], ["C", "2i", 0.136, 0.9696, 0.3625], ["C", "2i", 0.2068, 0.8965, 0.5866], ["C", "2i", 0.2329, 0.4845, 0.498], ["C", "2i", 0.2483, 0.4901, 0.7323], ["C", "2i", 0.253, 0.5067, 0.257], ["C", "2i", 0.2629, 0.091, 0.4196], ["C", "2i", 0.3028, 0.5588, 0.4021], ["C", "2i", 0.3361, 0.0175, 0.6457], ["C", "2i", 0.3035, 0.5989, 0.8538], ["C", "2i", 0.368, 0.1155, 0.5614], ["C", "2i", 0.4304, 0.0454, 0.7996], ["C", "2i", 0.4251, 0.6823, 0.4532], ["H", "2i", -0.0044, 0.3705, 0.0175], ["H", "2i", -0.0123, 0.8683, 0.0476], ["H", "2i", 0.0065, 0.777, 0.4021], ["H", "2i", 0.0474, 0.8583, 0.8969], ["H", "2i", 0.054, 0.9539, 0.2524], ["H", "2i", 0.0922, 0.4548, 0.688], ["H", "2i", 0.1925, 0.1273, 0.1139], ["H", "2i", 0.1804, 0.8215, 0.6512], ["H", "2i", 0.2383, 0.3567, 0.0408], ["H", "2i", 0.2213, 0.6808, 0.8255], ["H", "2i", 0.273, 0.1695, 0.3547], ["H", "2i", 0.3197, 0.4026, 0.7599], ["H", "2i", 0.2739, 0.5575, 0.9405], ["H", "2i", 0.4451, 0.7336, 0.2765], ["H", "2i", 0.4663, 0.7168, 0.5622], ["H", "2i", 0.4576, 0.6416, 0.8889], ["O", "2i", 0.1176, 0.3785, 0.4676], ["O", "2i", 0.1748, 0.3751, 0.2213], ["O", "2i", 0.2845, 0.5781, 0.1722], ["O", "2i", 0.3119, 0.5495, 0.6288], ["N", "2i", 0.501, 0.236, 0.6193], ["F", "2i", 0.3905, 0.9392, 0.863], ["F", "2i", 0.3708, 0.1524, 0.8525], ["F", "2i", 0.3742, 0.9211, 0.1573]], "relaxed_in": "r²SCAN+rVV10", "starting_structure": "a measured one from the Crystallography Open Database"}, "values": {"refractive_index_at_long_wavelengths": 1.71, "electronic_permittivity": 2.94, "refractive_index_at_589_nm": 1.78, "refractive_index_at_589_nm_by_polarisation": {"at 28° from a": 1.5, "at 14° from c": 1.74, "at 37° from b": 2.04}, "birefringence_at_long_wavelengths": 0.43, "birefringence_at_589_nm": 0.539, "abbe_number": 13, "onset_of_direct_absorption_at_1_per_μm_eV": 3.49, "onset_above_band_gap_eV": 0.06, "onset_of_direct_absorption_at_10_per_μm_eV": 3.71, "direct_absorption_at_589_nm_per_μm": 0, "efficiency_of_an_ideal_solar_cell_0.5_μm_thick_by_direct_absorption_percent": 1.3}, "ground_state": {"method": "r²SCAN+rVV10", "program": "dft", "energy_above_hull_meV_per_atom": 239, "magnetic_order": "none"}, "notes_on_the_results": {"notes": ["Every transition is moved up by 0.71 eV, which makes the least direct gap 3.45 eV, as in HSE06. That is also its band gap, to within 0.02 eV.", "The transition across r²SCAN+rVV10's least direct gap, at the zone-boundary point k = (0.5, 0, −0.5), is forbidden or nearly so: its Kane energy 2|p|²/m is under 0.01 eV. The first transition at that point whose mean Kane energy is 1 eV or more lies 0.34 eV higher.", "Some polarisation reaches 1 per μm at 3.46 eV, and each has done so by 4.49 eV. But they don't all reach it at once until 4.83 eV.", "Up to 10 eV, the mean ε₂, smoothed by 0.1 eV, has 5 peaks, of which the lowest in energy and the most prominent are 4.8 at 3.9 eV, 2.4 at 5.7 eV, 1.8 at 6.4 eV and 1.6 at 7.1 eV.", "The remaining notes are on the crystal's structure and ground state.", "Its volume ends 7% smaller than in the measured structure from which it began. The calculation leaves out thermal and zero-point expansion."]}, "run_times": {"this_property": ["HSE06 single point with band energies (78 atoms, 12 k-points, bands at 6 k-points): 63 s on 32 vCPUs (Intel Xeon).", "r²SCAN+rVV10 single point with independent-particle optics (78 atoms, 24 k-points, 305 bands, k·p interpolation between the k-points): 89 s on 16 vCPUs (Intel Xeon).", "r²SCAN+rVV10 single point with independent-particle optics (78 atoms, 24 k-points, 1 k-point for the optics, 107 empty bands): 86 s on 16 vCPUs (Intel Xeon).", "Together these used 80 vCPU-minutes."]}}